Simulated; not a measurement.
{"property": "adsorption energy", "adsorbate": "CF2", "adsorbate_name": "difluorocarbene", "adsorbate_formula": "CF2", "surface": "bare Ru(0001)", "series": ["Adsorption of CFx on bare Ru(0001), changing the number of F", "Adsorption of CF2 on the close-packed faces of bare metals, changing the metal", "Adsorption of CF2 on the metals, nitrides and oxides that meet in selective deposition, changing the surface", "Adsorption of CF2 on Ru(0001), changing how the surface is ended"], "definition": "The energy of the slab with one adsorbate, less those of the relaxed clean slab and the free adsorbate, so that a negative one means binding. It has no zero-point, thermal or spin–orbit term.", "method": "Plane-wave PAW DFT, with a dipole correction and Gaussian smearing of 0.2 eV, extrapolated to none. r²SCAN+rVV10 relaxed the slabs at a cutoff of 570 eV with a shifted 2×2 mesh, and their energies are single points with a shifted 3×3 mesh. rev-vdW-DF2 and vdW-DF2 each relaxed the lowest structure and its references again, with no search of its own (so a looser form may be lower in it) and with the slab scaled to its own lattice, at 510 eV (570 for vdW-DF2). The free adsorbate is in a box, at Γ with 0.01 eV of smearing. The DFT code's cutoffs are the middle of a smooth edge, and its single points have its search for lower electronic states. The slab's runs have no spin.", "slab": "The slab was cut from the bulk crystal, with 4 atomic layers. The lowest 2 are held at the bulk's places. Its cell has 64 Ru, and one adsorbate on one side, which is 0.99 per nm².", "search": "The learned potential PET-MAD with D3 and another learned potential proposed poses from 208 starts and 48 further moves. DFT took a few steps in 7 trials, and went on to relax 2. The search was for the whole molecule, and didn't look for its reactions, whose products may lie much lower. Starts were put in contact, so a barrier may lie between the gas and a structure here.", "known_errors": "Against 21 measured energies of atoms, CH₃, CO and NO on late transition metals, most at a higher coverage than ours, r²SCAN+rVV10 failed our check. It missed them by 0.55 eV on average (23% of their mean), always binding too strongly, and changes between like cases by 0.14 eV (38%). The other methods' errors in the energies were 20% in rev-vdW-DF2, 8% in vdW-DF2 and 8% in RPBE. For CO and NO alone r²SCAN+rVV10's error was 51%, and it put CO on another site on 4 of 5 metals where it is measured on top. None of those adsorbates had F. Against the RPA on its own structures, on Cu, Ru, Mo and TiN, r²SCAN+rVV10 bound molecules more strongly by 0.42 eV on average (44%, in 38 cases), and atoms and radicals by 0.45 eV (12%, in 17). rev-vdW-DF2 did so by 21% and 13%. In 70 random cases, two searches that were at least as thorough as this one differed by over 0.05 eV in five (by up to 1.2 eV, or about 50%), and in a sixth only one of them found a minimum with the molecule whole. So a lower structure is missed in a few per cent or more. In 25 cases, 1.3 to 2 times the area moved the energy by 0.02 eV on average (1%), and 0.19 at most. On ten metallic faces two more held layers moved CO's and O's energies by 0.06 eV on average (2%), and by 0.13 at most.", "adsorption_energy_eV": {"r²SCAN+rVV10": -2.9, "rev-vdW-DF2": -2.66, "vdW-DF2": -2.11}, "agreement": "The 3 functionals agree on the sign. They span 0.79 eV, or 27% of r²SCAN+rVV10's value.", "in_r²SCAN+rVV10": {"geometry": {"about": "A bond here is a distance within 0.4 Å of the sum of two covalent radii, or 0.3 Å with H.", "binding": "Its C is bonded to 2 Ru of the surface; 1 of its F is bonded to 1 Ru of the surface.", "bonds_to_the_surface": {"adsorbate C (which had bonds to 2 F) to surface Ru": {"ang": [2.06, 2.06], "bond_index_ICOBI": [0.67, 0.67]}, "adsorbate F (which had bonds to 1 C) to surface Ru": {"ang": [2.38], "bond_index_ICOBI": [0.1]}}, "height_of_its_lowest_C_over_the_outermost_Ru_ang": 1.6, "its_most_changed_bonds_free_and_adsorbed_ang": {"C–F": [[1.305, 1.432], [1.305, 1.345]]}, "angles_free_and_adsorbed_deg": {"at its bonded C": [[104.5], [102.5]]}, "largest_move_in_the_slab_but_for_H_ang": {"Ru": 0.09}, "shortest_distance_to_its_periodic_images_ang": 9.02}, "parts_of_the_energy_eV": {"straining_the_slab": 0.13, "straining_the_adsorbate": 0.28, "joining_the_two_in_those_shapes": -3.31}, "rVV10's_term_within_the_whole_eV": -0.25, "bader_charges_e": {"net_on_the_adsorbate's_atoms": -0.54, "at_its_closest_bonds_before_and_after": {"adsorbate C (which had bonds to 2 F)": [1.37, 0.77], "adsorbate F (which had bonds to 1 C)": [-0.69, -0.64], "surface Ru": [-0.06, 0.1]}}, "dipole_of_the_free_adsorbate_debye": 0.68, "work_function_clean_and_covered_eV": [5.15, 5.35], "d_band_centre_of_the_clean_site_from_the_fermi_level_eV": {"Ru": -1.59}, "vibrations": {"about": "Harmonic and unscaled. The slab is fixed but for atoms bonded to the adsorbate (unless 6.5 or more times as heavy as their partner), so some modes are partly the slab's. The zero-point change is with all of it fixed. The adsorbed list has only modes with over 12% of their kinetic energy on the adsorbate. Modes against the surface are rough, and those under 100 cm⁻¹ aren't listed.", "free_per_cm": [1214, 1086, 669], "adsorbed_per_cm": [1054, 773, 555, 439, 278, 253, 161, 159, 143], "change_of_zero_point_energy_on_adsorption_eV": 0.05}, "other_relaxed_structures": [{"binding": "Its C is bonded to 1 Ru of the surface.", "closest_bonds": ["adsorbate C (which had bonds to 2 F) to surface Ru, 1.90 Å"], "energy_from_the_same_zero_eV": -2.73}], "structure": {"about": "In Å, from the slab's nearest atom, with z along the outward normal.", "cell_ang": [[10.788, 0.0, 0.0], [-5.394, 9.343, 0.0], [0.0, 0.0, 23.0]], "adsorbate": ["C -0.88 1.06 1.53", "F -0.16 1.47 2.59", "F -2.00 0.41 2.14"], "nearest_atoms_of_the_slab": ["Ru 0.00 0.00 0.00", "Ru -1.36 2.35 0.00", "Ru -2.75 -0.02 -0.07", "Ru 1.36 2.36 -0.09", "Ru -1.37 -2.36 -0.09", "Ru -4.08 2.34 -0.09", "Ru -1.36 0.78 -2.13", "Ru 2.67 -0.01 -0.08", "Ru -0.03 4.67 -0.08", "Ru -4.08 -2.35 -0.09"]}}, "as_the_other_functionals_relaxed_it": {"rev-vdW-DF2": {"lattice_longer_by_percent": 0.5, "bond_from_its_C_to_Ru_ang": 2.07}, "vdW-DF2": {"lattice_longer_by_percent": 3.6, "binding": "Its C is bonded to 2 Ru of the surface.", "bond_from_its_C_to_Ru_ang": 2.11}}, "orbital_levels_from_the_vacuum_eV": {"about": "An empty level within 1.2 eV of the vacuum is left out.", "r²SCAN+rVV10": {"free_adsorbate": {"highest_filled": -7.59, "lowest_empty": -3.33}}}, "runs_below": "They are those on the slab with its adsorbate, and any that ran out of memory. The references' had like inputs, and are left out with their warnings. The first steps were stopped after six on purpose, which the DFT code can call a failure.", "run_times": ["relaxations with a learned potential, and not DFT, 2 runs (67 atoms): 2 to 18 s each on one shared H100.", "anneals by molecular dynamics, and relaxations with a learned potential, and not DFT (67 atoms): 34 s on one shared H100.", "search for poses with the learned potential PET-MAD-S 1.6.0 and D3 (67 atoms): 436 s on 16 vCPUs (AMD EPYC).", "r²SCAN+rVV10 first steps from several poses in the DFT code, 2 runs (67 atoms): 297 to 460 s each on 8 vCPUs (AMD EPYC).", "r²SCAN+rVV10 forces at displaced structures, for vibrations, in the DFT code (67 atoms): 884 s on 8 vCPUs (AMD EPYC).", "r²SCAN+rVV10 single point, 2 runs (67 atoms): 202 to 424 s each on 8 vCPUs (AMD EPYC).", "rev-vdW-DF2 relaxation (67 atoms): 62 s on 8 vCPUs (AMD EPYC).", "rev-vdW-DF2 single point (67 atoms): 75 s on 8 vCPUs (AMD EPYC).", "vdW-DF2 relaxation (67 atoms): 108 s on 8 vCPUs (AMD EPYC).", "vdW-DF2 single point (67 atoms): 76 s on 8 vCPUs (AMD EPYC)."]}